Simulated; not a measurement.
{"formula": "Nb2CAs", "space_group": "P6_3/mmc", "property": "the elastic constants, and the bulk, shear and Young's moduli", "method": {"name": "small strains, starting from the crystal as relaxed in SCAN", "program": "VASP 6.6.1", "run_in": "SCAN", "as_run": ["VASP strained the relaxed crystal, in SCAN."], "in_general": "The cell is strained slightly along each independent direction, its atoms are relaxed, and the elastic constants are read from the stresses, in the ground state's own method and magnetic order. The moduli are Hill's means for a dense polycrystal at 0 K. They say how a perfect crystal gives at first, and nothing of when it yields or breaks. Our DFT code, VASP or ABINIT gives the forces and stresses, and our own scripts fit the constants to them. Outside our DFT code they also relax the atoms, and they correct VASP's stress for its cutoff."}, "notes": ["VASP strained the relaxed crystal, in SCAN."], "structure": {"cell": {"a": 3.327, "c": 11.898}, "sites": [["Nb", "4f", "1/3", "2/3", 0.5944], ["C", "2a", 0, 0, 0], ["As", "2c", "1/3", "2/3", 0.25]], "relaxed_in": "SCAN", "starting_structure": "a calculated one from the Materials Project"}, "values": {"bulk_modulus_in_GPa": 217, "shear_modulus_in_GPa": 129, "Young's_modulus_in_GPa": 324}, "notes_on_the_results": {"notes": ["Elastic constants in GPa (atoms relaxed under strains of about 2%, x along a and y in the plane of a and b): C₁₁ = 348, C₁₂ = 117, C₁₃ = 164, C₃₃ = 373, C₄₄ = 172.", "A polycrystal, by Hill's mean: bulk modulus 217 GPa, shear modulus 129 GPa, Young's modulus 324 GPa, Poisson's ratio 0.25."]}, "run_times": {"this_calculation": ["The learned potential PET-OMat, finite-difference Hessian to precondition DFT's relaxation, 4 runs (8 atoms): 10 s each on 4 vCPUs (AMD EPYC), summing to 40 s.", "VASP, SCAN relaxation in a fixed cell for the elastic constants, 2 runs (8 atoms, 2,400 k-points, 3 steps): 12 to 14 min each on 16 vCPUs (AMD EPYC).", "VASP, SCAN relaxation in a fixed cell for the elastic constants, 2 runs (8 atoms, 2,400 k-points, 3 steps): 33 to 39 min each on 32 vCPUs (AMD EPYC).", "Together these used 45 vCPU-hours."]}}